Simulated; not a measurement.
{"formula": "CaIrB", "space_group": "P-6m2", "property": "Bader charges", "method": {"name": "r²SCAN, with Bader's analysis of the density", "program": "our DFT code", "known_error": "In our tests on over 100 crystals, our DFT code's and VASP's mean charges of an element differed by 0.01 e in the median, and by about 0.3 e at most, in perchlorates, where our DFT code's match a calculation with all the electrons."}, "notes": ["A Bader charge is not an oxidation state: in a salt it's usually smaller, and in an alloy it also counts how the atoms share the space.", "Our own script averages the atoms' charges, and gives any maximum of the density on a bond between two like atoms of a non-metal or metalloid to those atoms.", "Electrons between the atoms, as in an electride, count as an atom's unless the density has a maximum there.", "The values leave out spin–orbit coupling."], "caution": "The crystal's structure or ground state is in some doubt; see the notes after the results.", "values": {"mean_charges_e": {"Ca": 1.39, "Ir": -1.43, "B": 0.04}, "mean_basin_volumes_Å3": {"Ca": 13.3, "Ir": 26.5, "B": 10.5}}, "structure": {"cell": {"a": 3.578, "c": 4.536}, "sites": [["Ca", "1a", 0, 0, 0], ["Ir", "1d", "1/3", "2/3", 0.5], ["B", "1f", "2/3", "1/3", 0.5]], "relaxed_in": "r²SCAN", "starting_structure": "a calculated one from the Alexandria database"}, "ground_state": {"method": "r²SCAN", "program": "our DFT code", "energy_above_hull_meV_per_atom": 40, "magnetic_order": "none"}, "notes_on_the_results": {"notes": ["The remaining notes are on the crystal's structure and ground state.", "Another structure of this formula, one from Alexandria in space group Cmce, lies 23 meV per atom below the crystal."]}, "run_times": {"this_property": ["Our DFT code, r²SCAN single point with Bader charges (3 atoms, 5,415 k-points): 8 s on 4 vCPUs (AMD EPYC)."]}}